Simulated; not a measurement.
{"formula": "Cs2ZnCl4", "space_group": "Pnma", "property": "band gap under pressure", "method": {"name": "r²SCAN+rVV10, from cells of slightly less and more volume with the shape and atoms relaxed, at 0 K", "program": "dft", "known_error": "In our tests of r²SCAN on nine mostly stiff crystals without moments, the gap's dE/d ln V was on average 1.0 eV from the measured one and its dE/dP 7 meV per GPa, though a soft crystal's error per GPa can be many times that."}, "notes": ["The remaining notes are on the crystal's structure and ground state.", "The gap of a halide in r²SCAN+rVV10 is typically 25 to 35% too narrow, by our tests."], "caution": "The crystal's structure or ground state is in some doubt; see the notes after the results.", "values": {"gap_slope_with_pressure_meV_per_GPa": 72.9, "gap_slope_with_log_volume_eV": -1.2, "least_direct_gap_slope_with_log_volume_eV": -1.2, "hydrostatic_bulk_modulus_GPa": 16.4}, "structure": {"cell": {"a": 9.736, "b": 7.266, "c": 12.682}, "sites": [["Cs", "4c", 0.0255, 0.25, 0.1695], ["Cs", "4c", 0.3592, 0.25, 0.8978], ["Zn", "4c", 0.2613, 0.25, 0.5793], ["Cl", "4c", 0.1891, 0.25, 0.41], ["Cl", "4c", 0.4914, 0.25, 0.6046], ["Cl", "8d", 0.1699, -0.0028, 0.6544]], "relaxed_in": "r²SCAN+rVV10", "starting_structure": "a calculated one from the Materials Project"}, "ground_state": {"method": "r²SCAN+rVV10", "program": "dft", "energy_above_hull_meV_per_atom": 0, "band_gap_eV": 5.33, "magnetic_order": "none"}, "notes_on_the_results": {"notes": ["With 2% less and more volume (steps of 0.02 in ln V), and the shape and atoms relaxed, the pressure changes by +0.35 and −0.31 GPa, which is a bulk modulus of 16.4 GPa. Each 1% of volume changes a by 0.26%, b by 0.32% and c by 0.41%.", "The r²SCAN+rVV10 gap changes by +24 meV when squeezed and by −24 meV when stretched, so dE/d ln V is −1.20 eV and dE/dP is 72.9 meV per GPa.", "The gap stays direct, so the least direct gap has nearly the same slope.", "The remaining notes are on the crystal's structure and ground state.", "Learned potentials relaxed some other structures of this formula and put them higher, and DFT didn't calculate them, so one may still be lower."]}, "run_times": {"this_property": ["r²SCAN+rVV10 relaxation in a fixed cell, 6 runs (28 atoms, 54 k-points): from 22 s (3 steps) to 63 s (4 steps) on 16 vCPUs, summing to 3.7 min.", "r²SCAN+rVV10 single point with band energies, 3 runs (28 atoms, 12 k-points, bands at 20 k-points): 13 to 18 s each on 16 vCPUs (AMD EPYC), summing to 48 s.", "Together these used 71 vCPU-minutes."]}}